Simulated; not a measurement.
{"formula": "Na3Ca3ReO8", "space_group": "R-3m", "property": "relaxed structure and formation energy", "method": {"name": "r²SCAN", "program": "dft", "known_error": "On oxides and halides in our tests, it missed measured formation enthalpies by 0.07 eV per atom and volumes by 1% on average. Its competing phases and elements may have used any of our builds. Put on one zero, their energies agreed within 0.13 meV per atom in nine of ten, but about one magnetic run in fifty ended in another state."}, "notes": ["A learned potential took the relaxation's first steps, and DFT finished it. No distortion of lower symmetry was looked for, except any that an order of spins or orbitals brings, so the crystal may be unstable against one.", "The values with spin–orbit coupling rest on a further run, with no atom moved. All the others leave it out.", "The hull is built from a list of measured and predicted phases of these elements, in the same method. Most of those were relaxed by a learned potential and then loosely by DFT, which in a few left the potential's cell as it was.", "In our tests the cohesive energies of 22 transition metals missed by 0.4 eV per atom on average, and a compound carries its elements' errors in proportion.", "A label such as O1 counts that element's sites, in the structure's order.", "The formation energy is relative to bcc Na, fcc Ca, hcp Re and O₂ molecules.", "Our list of phases has no other structure of this formula, so none was compared.", "The gap in r²SCAN is typically 20 to 30% too narrow, by our tests.", "With spin–orbit coupling a gap in r²SCAN is usually too narrow, so it needn't be nearer the real one than the gap without."], "values": {"formation_energy_eV_per_atom": -2.417, "energy_above_hull_meV_per_atom": 47, "cohesive_energy_eV_per_atom": 5.07, "band_gap_eV": 1.81, "gap_is_direct": false, "least_direct_gap_eV": 1.85, "density_g_per_cm3": 3.98, "volume_Å3_per_atom": 14.02, "magnetic_order": "none", "formation_energy_with_spin_orbit_eV_per_atom": -2.413, "band_gap_with_spin_orbit_eV": 1.69, "least_direct_gap_with_spin_orbit_eV": 1.69, "dimensions_of_bonding": 3, "is_polar": false, "nearest_neighbours_Å": {"Re–O": 1.89, "Ca–O": 2.26, "Na–O": 2.42}, "neighbours": {"Na": "6 O (4 at 2.42 and 2 at 2.46 Å) [NaO₆ octahedron, angles 68 to 112°]", "Ca": "6 O (2 at 2.26 and 4 at 2.39 Å) [CaO₆ octahedron, angles 67 to 113°]", "Re": "6 O at 1.89 Å [ReO₆ octahedron]", "O1": "3 Ca at 2.26 Å and 3 Na at 2.46 Å", "O2": "1 Re at 1.89 Å, 2 Ca at 2.39 Å and 2 Na at 2.42 Å"}, "shortest_distances_of_other_pairs_Å": {"Na–Ca": 3.33, "Na–Re": 3.33, "Na–Na": 3.34, "Ca–Ca": 3.34, "Ca–Re": 3.34}, "lowest_mixture_of_other_formulas": [{"formula": "Na5ReO6", "space_group": "C2/m", "share_of_atoms": 0.4, "formation_energy_eV_per_atom": -1.912, "structure_is_from": "the Materials Project"}, {"formula": "NaCa2ReO6", "space_group": "P2_1/c", "share_of_atoms": 0.333, "formation_energy_eV_per_atom": -2.524, "structure_is_from": "Alexandria"}, {"formula": "CaO", "space_group": "Fm-3m", "share_of_atoms": 0.267, "formation_energy_eV_per_atom": -3.219, "structure_is_from": "the Materials Project"}], "energy_above_that_mixture_meV_per_atom": 47}, "structure": {"cell": {"a": 6.684, "c": 16.302}, "sites": [["Na", "9d", 0.5, 0, 0.5], ["Ca", "9e", 0.5, 0, 0], ["Re", "3a", 0, 0, 0], ["O", "6c", 0, 0, 0.2606], ["O", "18h", 0.1343, 0.8657, 0.0656]], "relaxed_in": "r²SCAN", "before_relaxation": {"source": "a calculated one from the Alexandria database", "space_group": "R-3m", "cell": {"a": 6.753, "c": 16.605}, "sites": [["Na", "9d", 0.5, 0, 0.5], ["Ca", "9e", 0.5, 0, 0], ["Re", "3a", 0, 0, 0], ["O", "6c", 0, 0, 0.2616], ["O", "18h", 0.135, 0.865, 0.0654]]}}, "notes_on_the_results": {"notes": ["Through its 6 O, Na shares edges with 4 Na, 4 Ca and 2 Re, and corners with 6 Ca. Through its 6 O, Ca shares edges with 4 Na, 4 Ca and 2 Re, and corners with 6 Na. Through its 6 O, Re shares edges with 6 Na and 6 Ca.", "No moments survive from a start with parallel spins.", "The band gap is indirect, from Γ to the zone-boundary point k = (0, 0.5, 1). The least direct gap lies at Γ. Here k is in the reciprocal axes of the conventional cell."]}, "run_times": {"relaxation_and_ground_state": ["The learned potential PET-MAD, first guess at the structure, which DFT may not use (15 atoms): 12 s on 4 vCPUs (AMD EPYC).", "r²SCAN single point, 3 runs (15 atoms): from 8 s (3×3×3 k-mesh) to 16 s (6×6×6 k-mesh) on 4 vCPUs (Intel Xeon), summing to 39 s.", "r²SCAN relaxation (15 atoms, 50 k-points, 5 steps): 14 s on 4 vCPUs (Intel Xeon).", "r²SCAN single point with band energies, 2 runs (15 atoms, 50 k-points): 13 s (bands at 19 k-points) and 26 s (bands at 60 k-points) on 4 vCPUs (Intel Xeon).", "r²SCAN+SOC single point with band energies, 2 runs (15 atoms, 3×3×3 k-mesh): 8 s (bands at 7 k-points) and 8 s (with a search for the band edges over many further k-points) on 16 vCPUs (Intel Xeon).", "Together these used 11 vCPU-minutes."]}}